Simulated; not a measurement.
{"formula": "CuAl", "space_group": "P2_1/m", "property": "relaxed structure and formation energy", "method": {"name": "r²SCAN", "program": "dft", "known_error": "On alloys and other crystals with few anions or none in our tests, it missed measured formation enthalpies by 0.05 eV per atom and volumes by 1.5% on average. Its competing phases and elements may have used one too. Put on one zero, their energies agreed within 0.13 meV per atom in nine of ten, but about one magnetic run in fifty ended in another state."}, "notes": ["A learned potential took the relaxation's first steps, and DFT finished it. No distortion of lower symmetry was looked for, except any that an order of spins or orbitals brings, so the crystal may be unstable against one.", "The hull is built from a list of measured and predicted phases of these elements, in the same method. Most of those were relaxed by a learned potential and then loosely by DFT, which in a few left the potential's cell as it was.", "In our tests the cohesive energies of 22 transition metals missed by 0.4 eV per atom on average, and a compound carries its elements' errors in proportion.", "The states at the Fermi level are averaged over about 0.1 eV.", "A label such as Cu1 counts that element's sites, in the structure's order.", "The formation energy is relative to fcc Cu and fcc Al."], "structure": {"cell": {"a": 6.059, "b": 2.87, "c": 6.268, "beta": 96.06}, "sites": [["Cu", "2e", 0.1726, 0.25, 0.0291], ["Cu", "2e", 0.3191, 0.25, 0.4486], ["Al", "2e", 0.5101, 0.25, 0.8168], ["Al", "2e", 0.9071, 0.25, 0.3148]], "relaxed_in": "r²SCAN", "before_relaxation": {"source": "a calculated one from the Alexandria database", "space_group": "P2_1/m", "cell": {"a": 6.185, "b": 2.86, "c": 6.349, "beta": 94.75}, "sites": [["Cu", "2e", 0.173, 0.25, 0.0254], ["Cu", "2e", 0.3192, 0.25, 0.4539], ["Al", "2e", 0.5141, 0.25, 0.8169], ["Al", "2e", 0.9119, 0.25, 0.3154]]}}, "values": {"formation_energy_eV_per_atom": -0.165, "energy_above_hull_meV_per_atom": 73, "cohesive_energy_eV_per_atom": 3.91, "band_gap_eV": 0.0, "states_at_fermi_level_per_eV_per_atom": 0.21, "unenhanced_sommerfeld_coefficient_mJ_per_K2_per_mol_of_atoms": 0.49, "density_g_per_cm3": 5.55, "volume_Å3_per_atom": 13.55, "magnetic_order": "none", "dimensions_of_bonding": 3, "is_polar": false, "nearest_neighbours_Å": {"Cu–Al": 2.47}, "neighbours": {"Cu1": "6 Al at 2.51 to 2.59 Å and 5 Cu (2 at 2.53, 1 at 2.68 and 2 at 2.87 Å)", "Cu2": "6 Al at 2.47 to 2.56 Å and 5 Cu (2 at 2.64, 1 at 2.68 and 2 at 2.87 Å)", "Al1": "6 Cu at 2.47 to 2.55 Å and 6 Al (2 at 2.72, 2 at 2.87 and 2 at 2.95 Å) [anticuboctahedron]", "Al2": "6 Cu at 2.53 to 2.59 Å and 6 Al (2 at 2.86, 2 at 2.87 and 2 at 2.95 Å)"}, "lowest_mixture_of_other_formulas": [{"formula": "Cu11Al9", "space_group": "C2/m", "share_of_atoms": 0.769, "formation_energy_eV_per_atom": -0.23, "structure_is_by_analogy": true}, {"formula": "CuAl2", "space_group": "Fm-3m", "share_of_atoms": 0.231, "formation_energy_eV_per_atom": -0.211, "structure_is_from": "the Materials Project"}], "energy_above_that_mixture_meV_per_atom": 61}, "measured": ["Measured on CuAl (C2/m): band gap 0 eV (metallic, no gap).", "Measured on CuAl (body-centered orthorhombic): band gap 0 eV (metallic, no gap).", "Measured on CuAl (body-centered orthorhombic): density 5.13 g/cm³.", "Measured on CuAl (η, C2/m): density 5.31 g/cm³.", "Measured on CuAl (C2/m): formation enthalpy -9.8 kcal/mol (298 K).", "Measured on CuAl (C2/m): formation enthalpy -9.8 kcal/mol, or -0.212 eV/atom (298 K).", "Measured on AlCu (η2, C2/m): formation enthalpy -39.9 kJ/mol.", "Measured on AlCu (C2/m): volume 14.03 Å³/atom (diffraction)."], "notes_on_the_results": {"notes": ["The crystal lies 73 meV per atom above another structure of this formula, a measured one (COD 9017528) in space group C2/m. That structure has a formation energy of −0.238 eV per atom and 13.7 Å³ per atom, and is listed with 10 atoms in its primitive cell. On its own mesh of k-points, that structure's gap is zero in r²SCAN.", "The relaxed crystal is itself among the listed phases, one built by analogy with a form of AuAl.", "No lower state came from starting with parallel spins.", "Its electrons could fill whole bands, but these overlap the next by at least 1.89 eV."]}, "run_times": {"relaxation_and_ground_state": ["The learned potential PET-MAD, first guess at the structure, which DFT may not use (8 atoms): 15 s on 4 vCPUs (AMD EPYC).", "r²SCAN single point, 4 runs (8 atoms): from 9 s (300 k-points, light settings) to 15 s (300 k-points, spin-polarised, light settings) on 4 vCPUs (AMD EPYC), summing to 49 s.", "r²SCAN single point (8 atoms, 792 k-points): 8 s on 16 vCPUs (AMD EPYC).", "r²SCAN relaxation, 2 runs (8 atoms): 8 s (350 k-points, 6 steps) and 11 s (792 k-points, 5 steps) on 16 vCPUs (AMD EPYC).", "r²SCAN single point with band energies (8 atoms, 400 k-points, bands at 549 k-points): 8 s on 16 vCPUs (AMD EPYC).", "Together these used 14 vCPU-minutes."]}}